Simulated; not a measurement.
{"formula": "Ag2SnTeO6", "space_group": "C2/m", "property": "electric field gradients and quadrupole couplings", "method": {"name": "r²SCAN", "program": "dft", "known_error": "In our tests on 74 crystals, 83 quadrupole couplings of various elements lay typically 10% from the measured ones, and within 25% four times in five, though small ones can be far off."}, "notes": ["The gradients are for atoms at rest. Vzz is the tensor's principal value of largest size. A coupling is the size of eQVzz/h, for the isotope's tabulated quadrupole moment Q (Stone, IAEA, INDC(NDS)-0833, 2021). A site's number counts its element's sites in the structure's order.", "Spin–orbit coupling is left out, which can move the gradients at and beside Sn and Te. In our tests it moved some heavy elements' by next to nothing, and Bi's in Bi₂Se₃ by over half.", "The remaining notes are on the crystal's structure and ground state.", "The ground state's two gaps alone don't show whether spin–orbit coupling has inverted the bands.", "r²SCAN puts Cu's and Ag's filled d levels too high, so such a compound's gap is typically 0.8 to 1.5 eV too narrow, and can close."], "caution": "Some of these results are doubtful; see the notes after them.", "values": {"sites": {"Ag": {"Vzz_1e21_V_per_m2": -4.53, "asymmetry": 0.45}, "Sn": {"Vzz_1e21_V_per_m2": -0.71, "asymmetry": 0.79}, "Te": {"Vzz_1e21_V_per_m2": 1.26, "asymmetry": 0.88}, "O1": {"Vzz_1e21_V_per_m2": 13.7, "asymmetry": 0.53, "Vzz_axis": "towards a neighbouring Te", "isotope": "17O", "quadrupole_coupling_size_MHz": 8.49, "highest_NQR_line_MHz": 2.43}, "O2": {"Vzz_1e21_V_per_m2": 14.3, "asymmetry": 0.09, "Vzz_axis": "towards a neighbouring Te", "isotope": "17O", "quadrupole_coupling_size_MHz": 8.84, "highest_NQR_line_MHz": 2.65}}}, "structure": {"cell": {"a": 9.525, "b": 5.589, "c": 5.535, "beta": 125.44}, "sites": [["Ag", "4i", 0.2501, 0, 0.7432], ["Sn", "2a", 0, 0, 0], ["Te", "2d", 0, 0.5, 0.5], ["O", "4i", 0.2589, 0, 0.164], ["O", "8j", 0.0507, 0.2573, 0.311]], "relaxed_in": "r²SCAN", "starting_structure": "a calculated one from the Open Quantum Materials Database"}, "ground_state": {"method": "r²SCAN", "program": "dft", "energy_above_hull_meV_per_atom": 71, "magnetic_order": "none"}, "notes_on_the_results": {"notes": ["By Löwdin's projections, O1's p orbital along the axis of Vzz holds 1.46 electrons, and the two across it 1.82 each on average; O2's p orbital along the axis of Vzz holds 1.46 electrons, and the two across it 1.83 each on average. These counts move charge from anions to cations, so they compare only between sites with like neighbours, and to about 0.03 electron. In our tests such counts followed large changes of a gradient, but not always those of about 10%.", "Where the asymmetry is near 1, Vzz's sign and axis say little.", "The remaining notes are on the crystal's structure and ground state.", "The crystal's relaxation began in space group P2_1/c with 20 atoms in the primitive cell, and ended within 0.03 Å of the higher symmetry of space group C2/m."]}, "run_times": {"this_property": ["r²SCAN single point with electric field gradients, 2 runs (10 atoms): 17 s (1,536 k-points) and 28 s (15×15×15 k-mesh) on 16 vCPUs.", "r²SCAN single point (10 atoms, 9×9×9 k-mesh): 12 s on 16 vCPUs (AMD EPYC).", "Together these used 15 vCPU-minutes."]}}